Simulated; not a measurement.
{"formula": "UAsSe", "space_group": "P4/nmm", "property": "orbital make-up of the electronic states", "method": {"name": "r²SCAN, with Löwdin's projections of the states", "program": "our DFT code", "known_error": "In our tests on 61 crystals, our DFT code and VASP agreed within 0.05 eV on a centre and 1 point on a share nine times in ten, but another choice of orbitals often changes a share by 10 to 60% of itself, and typically moves a centre by 0.1 eV, or by 0.3 for an early metal's d and 0.7 for a metal's p."}, "notes": ["Our DFT code projects the states on free atoms' orbitals, made orthogonal by Löwdin's method, and our own script averages over energy, so counts and shares are approximate.", "A shell's centre is the mean energy of the middle 80% of its filled states, over all its element's atoms, and its marks are the means around their 10% and 90% points. Its count includes its share of the bonds, so a formally empty shell has one too.", "Energies are from the Fermi level, and states are counted down to −12 eV, or −17 for U 6d, As 4s, As 4p and Se 4p. A shell may have gaps between its marks, so its centre is a mean and needn't be a level. Weight in a distant band can pull a mark far out, and the centre too.", "In reality the 5f states of U are much changed by spin–orbit coupling and by correlation, which are left out, so their figures are only a rough guide.", "Densities of states are of both spins, and are converged to about 5%, except beside narrow peaks and in dips. Those at the Fermi level are averaged over about 0.1 eV, so beside a steep edge they take in its tail.", "The rest of the states lies in shells that aren't named, such as most elements' outer s, or in no orbital, as between the atoms. Most metals' empty p shells aren't projected on, so their neighbours' counts and shares take in part of that weight.", "The d shell of U is wide enough to take in part of the neighbours' states, so its weight in the filled states and at the Fermi level can be too high.", "These states are calculated without spin–orbit coupling, which would split Se 4p.", "The remaining notes are on the crystal's structure and ground state.", "A partly filled 5f shell has several states in r²SCAN, and a calculation can end in one that is up to 0.1 eV per atom above the lowest, with another gap and another ranking of the magnetic orders. In our tests, r²SCAN's volumes for metals with moments on uranium ran from 4% too small to 7% too large.", "DFT can miss strong correlation in the 5f bands of uranium, so the real states at the Fermi level may be quite different.", "r²SCAN can give a metal moments that are too large, or that the real one lacks, and can choose the wrong order."], "caution": "The crystal's structure or ground state is in some doubt; see the notes after the results.", "structure": {"origin_choice": 2, "cell": {"a": 4.001, "c": 8.677}, "sites": [["U", "2c", 0.25, 0.25, 0.269], ["As", "2a", 0.75, 0.25, 0], ["Se", "2c", 0.25, 0.25, 0.6289]], "relaxed_in": "r²SCAN", "starting_structure": "a measured one from the Crystallography Open Database"}, "values": {"filled_shells": {"U 6d": {"electrons_per_atom": 2.3, "centre_eV": null, "lower_mark_eV": null, "upper_mark_eV": -1.5}, "U 5f": {"electrons_per_atom": 3.0, "centre_eV": -0.57, "lower_mark_eV": -2.6, "upper_mark_eV": -0.2}, "As 4s": {"electrons_per_atom": 1.6, "centre_eV": -10.77, "lower_mark_eV": -12.6, "upper_mark_eV": -6.1}, "As 4p": {"electrons_per_atom": 3.3, "centre_eV": -3.09, "lower_mark_eV": -6.6, "upper_mark_eV": -1.3}, "Se 4p": {"electrons_per_atom": 4.4, "centre_eV": -3.53, "lower_mark_eV": -5.1, "upper_mark_eV": -2.1}}, "states_at_the_fermi_level_per_eV_per_atom": 0.54, "mean_states_per_eV_per_atom_in_ranges_from_the_fermi_level": {"−1.5 to 0 eV": 0.73, "−0.3 to 0 eV": 1.07, "0 to 0.3 eV": 0.44, "0 to 1.5 eV": 0.86}, "shares_at_the_fermi_level_percent": {"U 5f": 75, "As 4p": 13, "U 6d": 7, "Se 4p": 3, "As 4s": 2, "the rest": 1}, "states_at_the_fermi_level_per_eV_per_atom_of_its_element": {"U 6d": 0.11, "U 5f": 1.23, "As 4s": 0.025, "As 4p": 0.21, "Se 4p": 0.05}}, "ground_state": {"method": "r²SCAN", "program": "our DFT code", "energy_above_hull_meV_per_atom": 0, "magnetic_order": "ferromagnetic", "kind_of_order_is_decided_in_this_method": false}, "notes_on_the_results": {"notes": ["Part of U 6d lies far down, among the s bands, which pull its lower mark down to −12.4 eV, and can pull its centre too, which comes out at −4.43 eV, so neither is given as a value.", "Within 1.5 eV of the Fermi level the density of states, per eV and atom and averaged over about 0.1 eV, is highest (2.09) at −0.35 eV. It stays above half of that from −0.58 to −0.12 eV. Within 1.5 eV of the Fermi level it is lowest (0.18) at −1.00 eV.", "The remaining notes are on the crystal's structure and ground state.", "The ground state's moments on uranium are the spins alone, without the orbital moments that spin–orbit coupling brings. The real moments on uranium, and their order, may be quite different, and in many such metals they vanish.", "The magnetic order is undecided, since the lowest states are too close to rank with confidence."]}, "run_times": {"this_property": ["Our DFT code, r²SCAN single point with density of states (6 atoms, 324 k-points, 2,048-point k-mesh for the density of states, spin-polarised): 31 s on 16 vCPUs (AMD EPYC)."]}}